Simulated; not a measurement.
{"formula": "BaLaAu", "space_group": "Cmcm", "property": "electric field gradients and quadrupole couplings", "method": {"name": "r²SCAN", "program": "dft", "known_error": "In our tests on 74 crystals, 83 quadrupole couplings of various elements lay typically 10% from the measured ones, and within 25% four times in five, though small ones can be far off."}, "notes": ["The gradients are for atoms at rest. Vzz is the tensor's principal value of largest size. A coupling is the size of eQVzz/h, for the isotope's tabulated quadrupole moment Q (Stone, IAEA, INDC(NDS)-0833, 2021). The gradients are calculated with harder PAW data than usual, which can change the gradients at elements other than Au by about a tenth.", "Spin–orbit coupling is left out, which can move the gradients at and beside Au. In our tests it moved some heavy elements' by next to nothing, and Bi's in Bi₂Se₃ by over half."], "caution": "Some of these results are doubtful; see the notes after them.", "structure": {"cell": {"a": 3.942, "b": 18.215, "c": 5.791}, "sites": [["Ba", "4c", 0, 0.0694, 0.25], ["La", "4c", 0, 0.7765, 0.25], ["Au", "4c", 0, 0.4056, 0.25]], "relaxed_in": "r²SCAN", "starting_structure": "a calculated one from the Alexandria database"}, "values": {"sites": {"Ba": {"Vzz_1e21_V_per_m2": -2.42, "asymmetry": 0.55, "isotope": "137Ba", "quadrupole_coupling_size_MHz": 13.8, "highest_NQR_line_MHz": 7.23}, "La": {"Vzz_1e21_V_per_m2": 11.8, "asymmetry": 0.33, "isotope": "139La", "quadrupole_coupling_size_MHz": 58.9, "highest_NQR_line_MHz": 12.5}}}, "ground_state": {"method": "r²SCAN", "program": "dft", "energy_above_hull_meV_per_atom": 101, "magnetic_order": "none"}, "notes_on_the_results": {"notes": ["By Löwdin's projections, Au's d orbitals hold 9.65 electrons, and dxy + dx²−y² − (dxz + dyz)/2 − dz² is +0.01, with z along the axis of Vzz. These counts move charge from anions to cations, so they compare only between sites with like neighbours, and to about 0.03 electron. A positive imbalance makes Vzz more positive, but uneven p orbitals, which aren't counted, often outweigh it.", "At Ba and La, a coarser mesh of k-points may change the gradient by up to a quarter, or by 0.04 × 10²¹ V/m² where it is small.", "Where the asymmetry is near 1, Vzz's sign and axis say little."]}, "run_times": {"this_property": ["r²SCAN single point with electric field gradients, 2 runs (6 atoms, 800 eV cutoff): 35 s (972 k-points) and 94 s (1,980 k-points) on 16 vCPUs.", "r²SCAN single point (6 atoms, 450 k-points): 14 s on 4 vCPUs (AMD EPYC).", "Together these used 35 vCPU-minutes."]}}